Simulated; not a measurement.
{"formula": "Ti2Be17", "space_group": "R-3m", "property": "electric field gradients and quadrupole couplings", "method": {"name": "r²SCAN", "program": "dft", "known_error": "In our tests on 74 crystals, 83 quadrupole couplings of various elements lay typically 10% from the measured ones, and within 25% four times in five, though small ones can be far off."}, "notes": ["The gradients are for atoms at rest. Vzz is the tensor's principal value of largest size. A coupling is the size of eQVzz/h, for the isotope's tabulated quadrupole moment Q (Stone, IAEA, INDC(NDS)-0833, 2021). A site's number counts its element's sites in the structure's order."], "caution": "Some of these results are doubtful; see the notes after them.", "structure": {"cell": {"a": 7.332, "c": 10.73}, "sites": [["Ti", "6c", 0, 0, 0.3362], ["Be", "6c", 0, 0, 0.0988], ["Be", "9d", 0.5, 0, 0.5], ["Be", "18f", 0.2951, 0, 0], ["Be", "18h", 0.1645, 0.8355, 0.4889]], "relaxed_in": "r²SCAN", "starting_structure": "a calculated one from the Materials Project"}, "values": {"sites": {"Ti": {"Vzz_1e21_V_per_m2": 0.07, "asymmetry": 0.0, "Vzz_axis": "along c (towards a neighbouring Be)", "isotope": "49Ti", "quadrupole_coupling_size_MHz": 0.412, "highest_NQR_line_MHz": 0.088}, "Be1": {"Vzz_1e21_V_per_m2": -0.19, "asymmetry": 0.0, "isotope": "9Be", "quadrupole_coupling_size_MHz": 0.249, "highest_NQR_line_MHz": 0.125}, "Be2": {"Vzz_1e21_V_per_m2": 0.11, "asymmetry": 0.5, "isotope": "9Be", "quadrupole_coupling_size_MHz": 0.145, "highest_NQR_line_MHz": 0.075}, "Be3": {"Vzz_1e21_V_per_m2": 0.25, "asymmetry": 0.98, "isotope": "9Be", "quadrupole_coupling_size_MHz": 0.325, "highest_NQR_line_MHz": 0.186}, "Be4": {"Vzz_1e21_V_per_m2": 0.11, "asymmetry": 0.4, "isotope": "9Be", "quadrupole_coupling_size_MHz": 0.144, "highest_NQR_line_MHz": 0.074}}}, "ground_state": {"method": "r²SCAN", "program": "dft", "energy_above_hull_meV_per_atom": 0, "magnetic_order": "none"}, "notes_on_the_results": {"notes": ["At Be1, Be2, Be3 and Be4, a coarser mesh of k-points may change the gradient by up to a quarter, or by 0.04 × 10²¹ V/m² where it is small.", "Where the asymmetry is near 1, Vzz's sign and axis say little."]}, "run_times": {"this_property": ["r²SCAN single point with electric field gradients, 2 runs (19 atoms): 4 s (9×9×9 k-mesh) and 7 s (1,372 k-points) on 16 vCPUs (AMD EPYC)."]}}